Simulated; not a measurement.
{"formula": "CaMo3(BO3)4", "space_group": "C2", "property": "effective masses", "method": {"name": "r²SCAN+U without spin–orbit coupling or phonons, as the bare bands' conductivity masses, averaged over each edge's carriers at 300 K", "program": "The DFT code and BoltzTraP2 26.3.1"}, "notes": ["A carrier's mass is the harmonic mean over directions.", "The distance to the next band is the least at one k-point, among the states within 0.1 eV of the edge.", "A density-of-states mass is that of one band with both spins which would hold as many carriers.", "The moments are held in their order, which a real crystal may have lost at 300 K. Another order, even of nearly the same energy, can halve or double a heavy mass.", "Values are capped at 50 mₑ. A heavier mass is only rough, and the interpolation's noise can make it far too light.", "These masses can depend strongly on the U, and with the same U two codes differed by a quarter in one of our tests. Real carriers in such a crystal may hop as small polarons, which are left out.", "Coordinates of k are in the reciprocal axes of the conventional cell.", "The remaining notes are on the crystal's structure and ground state.", "The gap in r²SCAN+U may be too narrow, but a U on Mo or W can also open a gap in a crystal that is really a metal.", "r²SCAN+U can choose the wrong magnetic order, or give one to a crystal that really has none.", "With a U, an order of the d orbitals can distort a crystal far more than it really does."], "caution": "Some of these results are doubtful; see the notes after them.", "structure": {"cell": {"a": 7.74, "b": 9.726, "c": 6.263, "beta": 111.65}, "sites": [["Ca", "2a", 0, 0, 0], ["Mo", "2a", 0, 0.4427, 0], ["Mo", "4c", 0.2261, 0.7698, 0.5499], ["B", "2b", 0, 0.0484, 0.5], ["B", "2b", 0, 0.4953, 0.5], ["B", "4c", 0.2204, 0.7223, 0.0563], ["O", "2b", 0, 0.6349, 0.5], ["O", "2b", 0, 0.906, 0.5], ["O", "4c", 0.0638, 0.4243, 0.3539], ["O", "4c", 0.0752, 0.1126, 0.3608], ["O", "4c", 0.1677, 0.7992, 0.1999], ["O", "4c", 0.1959, 0.5826, 0.0224], ["O", "4c", 0.1965, 0.2905, 0.08]], "relaxed_in": "r²SCAN+U (U = 2.7 eV on Mo)", "starting_structure": "a calculated one from the Alexandria database"}, "values": {"electron_mass_mₑ": 7.3, "electron_masses_by_direction_mₑ": {"along b": 4.7, "along a": 5.2, "normal to the ab plane": "over 50"}, "electron_density_of_states_mass_mₑ": 5.1, "effective_density_of_conduction_states_at_300_K_per_cm3": 2.9e+20, "conduction_bottom_at": "zone-boundary point k = (0, 1, 0)", "distance_to_the_next_conduction_band_of_its_spin_eV": 3.11, "distance_to_the_conduction_bottom_of_the_other_spin_eV": 1.25, "hole_mass_mₑ": 5.7, "hole_masses_by_direction_mₑ": {"at 2° from a": 4.0, "along b": 5.0, "at 2° from the normal to the ab plane": 14}, "hole_density_of_states_mass_mₑ": 5.4, "effective_density_of_valence_states_at_300_K_per_cm3": 3.1e+20, "valence_top_at": "near k = (0.66, 0, 0.2)", "distance_to_the_next_valence_band_of_its_spin_eV": 0.08, "distance_to_the_valence_top_of_the_other_spin_eV": 1.54}, "ground_state": {"method": "r²SCAN+U", "program": "dft", "energy_above_hull_meV_per_atom": 58, "magnetic_order": "ferromagnetic"}, "notes_on_the_results": {"notes": ["Electrons, whose edge lies at the zone-boundary point k = (0, 1, 0): 4.67 mₑ along b, 5.19 along a and 280 normal to the ab plane, with a harmonic mean of 7.31. Their density-of-states mass, that of one band with both spins which would hold as many carriers as all their valleys do, is 5.08 mₑ. At the edge's own wavevector, the next band of its spin lies 3.40 eV higher. Among the states within 0.1 eV of the edge, that vertical distance falls to about 3.11 eV. The other spin's edge lies about 1.25 eV higher.", "HSE06 puts the valence top near k = (0.73, 0, −0.22), so the holes' masses may differ from these.", "The remaining notes are on the crystal's structure and ground state.", "The crystal's relaxation began in space group R32 with 20 atoms in the primitive cell, and didn't keep that symmetry.", "A U works against bonds between atoms of Mo or W, and favours moments in their place: in our tests with r²SCAN, it removed the pairs of MoO₂'s measured structure, and took the real La₂Mo₂O₇ from 9 to 67 meV per atom above the hull. Here such atoms have moments and lie near enough to bond, so those moments, the structure and any gap may be false, and the crystal may seem more stable than it is."], "on_the_method": {"known_error": "We have no test on magnets or on bands as narrow as its electrons' and holes', whose masses depend strongly on the functional and the U, and whose real carriers often hop as small polarons."}}, "run_times": {"this_property": ["r²SCAN+U single point with band energies, 5 runs (20 atoms, 192 k-points, spin-polarised): from 26 s (bands at 1 k-point) to 1.8 min (bands at 320 k-points) on 16 vCPUs (AMD EPYC), summing to 5.9 min.", "BoltzTraP2, band interpolation and Boltzmann transport (20 atoms, 5 bands, 335 irreducible k-points): 5 s on 4 vCPUs (AMD EPYC).", "Together these used 95 vCPU-minutes."]}}